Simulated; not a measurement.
{"material": "amorphous Ca₂La₂O₅ on Si", "family": "amorphous insulators on silicon, germanium and other cubic channels", "design": {"channel": "Si", "host": "La", "guest": "Ca", "share": 0.5, "nitrogen": 0}, "what": "one cell of amorphous Ca₂La₂O₅", "formula": "Ca22La22O55", "method": "Quenched from the melt with the learned potential PET-MAD, which also gave the vibrations, and relaxed with its cell in r²SCAN (our DFT code). The gap with vibrations is from one snapshot, so its difference from the gap at rest is noisy. A gap is at Γ. It passes over one filled level for every 20 anions, and up to as many empty ones that are spread over fewer than ten atoms. The optical permittivity is from r²SCAN in VASP.", "check_against_measurements": {"summary": "This method failed its check, against internal photoemission from one group on 12 channels and photoemission from seven groups on silicon. Between channels, a change in the insulator's conduction edge over the channel's valence edge was 0.68 eV off (root mean square), where 0.5 was allowed and predicting no change gives 0.70. A change of insulator was 0.69 eV off for electrons, against 0.64, and 0.87 for holes, against 0.92. Without silica, both were about twice as far off as predicting no change. Against internal photoemission, the conduction edges of insulators other than silica lay 0.5 eV too low on silicon, on average, and 0.5 eV too high on germanium. Barriers for holes were 0.7 eV too high on average, and Al₂O₃'s and HfO₂'s on silicon 0.9 to 2.3 eV too high. Nine of the alloy channels weren't compared, SiGe among them. The channel's gap, which the barrier for electrons subtracts, is unchecked, as are the density, the permittivity and the bonds.", "properties": {}}, "caveats": ["By our own rule, a cell is partly crystallised if its cations' strongest Bragg peak is over half a perfect crystal's. Glassy ones have 0.15 to 0.4 of it, and some lie between.", "The hybrid's gaps of these glasses can miss those of real films by about 2 eV either way. Silica's is 9.9 eV against a measured 8.9 (Afanas'ev and Stesmans, 2000)."], "quench_ps": 13.8, "partly_crystallised": false, "density_g_cm3": 4.475, "optical_permittivity_zz": 3.613, "gap_ev": {"r2scan": 3.379, "hse06": 4.352, "dielectric_dependent_pbe0": 5.309, "dielectric_dependent_pbe0_with_vibrations": 4.958}, "cations": {"Ca": {"anions_around": 5.091, "median_bond_angstrom": 2.33}, "La": {"anions_around": 5.591, "median_bond_angstrom": 2.415}}, "largest_force_left_ev_angstrom": 0.037, "structure_from_learned_potential": {"lattice_angstrom": [[12.15, 0.0, 0.0], [0.0, 12.15, 0.0], [0.0, 0.0, 12.15]], "sites_fractional": [["O", 0.8921, 0.1062, 0.4429], ["Ca", 0.0666, 0.406, 0.9964], ["Ca", 0.5193, 0.2671, 0.3642], ["O", 0.546, 0.7306, 0.3015], ["O", 0.9661, 0.5574, 0.6019], ["La", 0.5903, 0.5389, 0.2778], ["O", 0.3444, 0.7704, 0.0379], ["Ca", 0.3143, 0.2987, 0.613], ["La", 0.0559, 0.6015, 0.2574], ["O", 0.2219, 0.9077, 0.5589], ["Ca", 0.8068, 0.957, 0.5314], ["O", 0.6315, 0.1099, 0.9044], ["O", 0.2005, 0.0645, 0.3785], ["O", 0.7578, 0.7813, 0.6128], ["O", 0.6001, 0.0172, 0.1437], ["Ca", 0.3419, 0.7655, 0.5621], ["O", 0.3906, 0.5425, 0.2536], ["O", 0.3217, 0.0317, 1.0], ["Ca", 0.5221, 0.4156, 0.8888], ["O", 0.8265, 0.8299, 0.9062], ["La", 0.6097, 0.7361, 0.4899], ["Ca", 0.9389, 0.7405, 0.566], ["O", 0.6644, 0.5438, 0.4607], ["O", 0.8294, 0.5965, 0.8674], ["La", 0.9757, 0.1293, 0.0814], ["O", 0.7937, 0.1889, 0.1368], ["O", 0.8724, 0.9726, 0.1562], ["O", 0.9824, 0.8846, 0.4584], ["La", 0.466, 0.9228, 0.0275], ["La", 0.3037, 0.0954, 0.2141], ["Ca", 0.805, 0.4865, 0.0147], ["La", 0.3103, 0.5199, 0.4367], ["O", 0.6804, 0.3515, 0.9621], ["O", 0.1391, 0.4542, 0.3735], ["O", 0.5615, 0.8139, 0.901], ["O", 0.4608, 0.6242, 0.5442], ["O", 0.7521, 0.499, 0.195], ["Ca", 0.0584, 0.405, 0.5476], ["O", 0.0824, 0.873, 0.9219], ["O", 0.9126, 0.3588, 0.9255], ["O", 0.9173, 0.3654, 0.4192], ["La", 0.1133, 0.2654, 0.3388], ["Ca", 0.0757, 0.2097, 0.7347], ["O", 0.0548, 0.035, 0.703], ["La", 0.6034, 0.2192, 0.0769], ["Ca", 0.8471, 0.5321, 0.4602], ["Ca", 0.2584, 0.4445, 0.8141], ["O", 0.7256, 0.91, 0.375], ["La", 0.3408, 0.0424, 0.5179], ["La", 0.7048, 0.723, 0.7994], ["O", 0.8811, 0.0818, 0.9174], ["Ca", 0.1556, 0.8629, 0.3831], ["O", 0.6615, 0.3084, 0.6908], ["O", 0.565, 0.5798, 0.7905], ["La", 0.1807, 0.8853, 0.074], ["La", 0.9886, 0.6957, 0.9247], ["O", 0.2222, 0.4699, 0.6218], ["O", 0.2749, 0.2832, 0.2437], ["O", 0.5321, 0.3601, 0.2033], ["O", 0.088, 0.5389, 0.8468], ["La", 0.3612, 0.4044, 0.124], ["Ca", 0.3642, 0.7246, 0.2365], ["O", 0.4449, 0.1012, 0.3622], ["La", 0.5711, 0.1424, 0.7248], ["O", 0.3718, 0.9113, 0.2162], ["Ca", 0.9025, 0.8405, 0.2956], ["O", 0.2831, 0.7293, 0.7391], ["Ca", 0.9438, 0.9413, 0.8095], ["Ca", 0.0596, 0.0489, 0.5184], ["La", 0.5407, 0.9361, 0.3175], ["Ca", 0.7784, 0.0746, 0.2905], ["Ca", 0.168, 0.8859, 0.7404], ["Ca", 0.9264, 0.4735, 0.7666], ["O", 0.9919, 0.5632, 0.0791], ["O", 0.0134, 0.2998, 0.1737], ["O", 0.1293, 0.0526, 0.1512], ["La", 0.4089, 0.6821, 0.8749], ["Ca", 0.1324, 0.6241, 0.6889], ["O", 0.3787, 0.1285, 0.6917], ["O", 0.4359, 0.3705, 0.4916], ["La", 0.5468, 0.4651, 0.6247], ["O", 0.2539, 0.7018, 0.3994], ["O", 0.4212, 0.3644, 0.7469], ["O", 0.3693, 0.5113, 0.9541], ["O", 0.9201, 0.6648, 0.3638], ["Ca", 0.3282, 0.1814, 0.8854], ["La", 0.8299, 0.3384, 0.25], ["O", 0.0191, 0.769, 0.7302], ["O", 0.0909, 0.7848, 0.2187], ["O", 0.145, 0.2338, 0.5497], ["La", 0.7947, 0.243, 0.8451], ["O", 0.4726, 0.8884, 0.502], ["O", 0.7259, 0.0848, 0.64], ["La", 0.803, 0.2411, 0.5388], ["La", 0.75, 0.9688, 0.0091], ["O", 0.1793, 0.2895, 0.8752], ["O", 0.4368, 0.2753, 0.0002], ["O", 0.7018, 0.2395, 0.3653], ["O", 0.9249, 0.3047, 0.6841]]}, "structure_after_r2scan": {"lattice_angstrom": [[12.17, 0.015, 0.144], [0.015, 12.586, 0.411], [0.144, 0.411, 11.685]], "sites_fractional": [["O", 0.9217, 0.1301, 0.4467], ["Ca", 0.0344, 0.4232, 0.0166], ["Ca", 0.5301, 0.2509, 0.3991], ["O", 0.5554, 0.726, 0.2958], ["O", 0.9691, 0.5639, 0.6015], ["La", 0.5762, 0.5223, 0.2975], ["O", 0.3468, 0.7571, 0.0403], ["Ca", 0.3152, 0.2914, 0.6021], ["La", 0.0769, 0.6223, 0.2766], ["O", 0.2454, 0.906, 0.5735], ["Ca", 0.8091, 0.9675, 0.5251], ["O", 0.6442, 0.116, 0.9017], ["O", 0.2106, 0.05, 0.3765], ["O", 0.76, 0.7977, 0.6054], ["O", 0.604, 0.9943, 0.1079], ["Ca", 0.3557, 0.7618, 0.5751], ["O", 0.3863, 0.5492, 0.2572], ["O", 0.3313, 0.9839, 0.8839], ["Ca", 0.4798, 0.3651, 0.8905], ["O", 0.8177, 0.85, 0.9067], ["La", 0.6229, 0.7342, 0.4812], ["Ca", 0.9377, 0.7449, 0.5684], ["O", 0.6788, 0.5449, 0.4791], ["O", 0.8152, 0.6149, 0.8643], ["La", 0.0117, 0.1497, 0.0546], ["O", 0.7853, 0.1847, 0.1073], ["O", 0.9163, 0.9989, 0.1522], ["O", 0.9875, 0.8983, 0.4678], ["La", 0.4651, 0.9101, 0.9903], ["La", 0.3093, 0.1067, 0.2103], ["Ca", 0.7048, 0.502, 0.9775], ["La", 0.3117, 0.5279, 0.4555], ["O", 0.634, 0.3372, 0.9837], ["O", 0.1445, 0.4622, 0.3871], ["O", 0.5412, 0.7858, 0.8795], ["O", 0.4776, 0.6303, 0.5603], ["O", 0.7163, 0.5053, 0.1724], ["Ca", 0.0603, 0.4125, 0.5671], ["O", 0.0809, 0.8539, 0.9336], ["O", 0.8629, 0.397, 0.9603], ["O", 0.9127, 0.3782, 0.4], ["La", 0.086, 0.281, 0.3546], ["Ca", 0.0423, 0.1973, 0.7512], ["O", 0.086, 0.0324, 0.7181], ["La", 0.5835, 0.1988, 0.1096], ["Ca", 0.8584, 0.5371, 0.4519], ["Ca", 0.2239, 0.409, 0.8283], ["O", 0.7459, 0.935, 0.3526], ["La", 0.3702, 0.0237, 0.4938], ["La", 0.7091, 0.7513, 0.7998], ["O", 0.9087, 0.1063, 0.8919], ["Ca", 0.1645, 0.8663, 0.4016], ["O", 0.6464, 0.305, 0.7052], ["O", 0.558, 0.5347, 0.8244], ["La", 0.1926, 0.8832, 0.0729], ["La", 0.9814, 0.6918, 0.9327], ["O", 0.2239, 0.4659, 0.6365], ["O", 0.2473, 0.2757, 0.2529], ["O", 0.5176, 0.3514, 0.2282], ["O", 0.0704, 0.53, 0.8516], ["La", 0.3509, 0.3979, 0.1513], ["Ca", 0.3753, 0.73, 0.2383], ["O", 0.4784, 0.0989, 0.3166], ["La", 0.5687, 0.1396, 0.718], ["O", 0.3765, 0.9177, 0.1933], ["Ca", 0.9213, 0.8579, 0.2928], ["O", 0.2842, 0.715, 0.7522], ["Ca", 0.9633, 0.9351, 0.8114], ["Ca", 0.0807, 0.051, 0.5288], ["La", 0.5608, 0.9291, 0.289], ["Ca", 0.8196, 0.096, 0.2868], ["Ca", 0.2038, 0.8903, 0.7654], ["Ca", 0.909, 0.4859, 0.7745], ["O", 0.0321, 0.581, 0.1004], ["O", 0.999, 0.295, 0.1719], ["O", 0.1826, 0.0702, 0.0701], ["La", 0.4004, 0.6485, 0.8884], ["Ca", 0.133, 0.6268, 0.6975], ["O", 0.4442, 0.1673, 0.5669], ["O", 0.4564, 0.4007, 0.4908], ["La", 0.5647, 0.4736, 0.6314], ["O", 0.2579, 0.7046, 0.4169], ["O", 0.3611, 0.2832, 0.7827], ["O", 0.3412, 0.4709, 0.9577], ["O", 0.9239, 0.6843, 0.3671], ["Ca", 0.2834, 0.158, 0.9144], ["La", 0.8154, 0.3505, 0.2054], ["O", 0.0169, 0.7642, 0.738], ["O", 0.1048, 0.8049, 0.234], ["O", 0.1345, 0.242, 0.5594], ["La", 0.778, 0.2586, 0.8726], ["O", 0.4893, 0.8758, 0.4891], ["O", 0.7186, 0.0959, 0.6149], ["La", 0.8101, 0.2503, 0.5324], ["La", 0.7756, 0.9983, 0.0136], ["O", 0.1196, 0.2691, 0.909], ["O", 0.4019, 0.226, 0.0478], ["O", 0.7145, 0.244, 0.3497], ["O", 0.9115, 0.3212, 0.6935]]}, "run_times": ["r²SCAN and HSE06 on the channel's crystal in our DFT code (8 atoms): 26 s on 16 vCPUs (Intel Xeon).", "melt, quench and vibrations of the glass with PET-MAD, 6 runs (99 atoms): 1,906 to 2,664 s each on 4 vCPUs (AMD EPYC).", "r²SCAN relaxation of the glass in our DFT code, 6 runs (99 atoms): 201 to 595 s each on 16 vCPUs (AMD EPYC).", "levels of the glass in our DFT code, once with HSE06 and twice with dielectric-dependent PBE0, 6 runs (99 atoms): 333 to 953 s each on 16 vCPUs (AMD EPYC, Intel Xeon).", "melt and quench of the insulator on the channel with PET-MAD, 10 runs (212 atoms): 420 to 1,772 s each on 16 vCPUs (AMD EPYC, Intel Xeon).", "r²SCAN relaxation of the stack in our DFT code, 10 runs (212 atoms): 165 to 870 s each on 16 vCPUs (AMD EPYC, Intel Xeon)."]}